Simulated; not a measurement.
{"formula": "ErRu2Ge2", "space_group": "I4/mmm", "property": "electric field gradients and quadrupole couplings", "method": {"name": "r²SCAN", "program": "our DFT code", "known_error": "In our tests on 74 crystals, 83 quadrupole couplings of various elements lay typically 10% from the measured ones, and within 25% four times in five, though small ones can be far off."}, "notes": ["The gradients are for atoms at rest. Vzz is the tensor's principal value of largest size. A coupling is the size of eQVzz/h, for the isotope's tabulated quadrupole moment Q (Stone, IAEA, INDC(NDS)-0833, 2021).", "In our tests on five metals of lanthanides with 4f in the core, each relaxed in both codes, our DFT code's and VASP's gradients at atoms other than the lanthanide and Pt differed by up to a quarter, and small ones and their asymmetries by more.", "Any hyperfine field from the 4f moments of Er is left out.", "The remaining notes are on the crystal's structure and ground state.", "Er is calculated as trivalent, with its 4f electrons held in the core, so their moment and levels are left out. Its PAW file is pslibrary's, regenerated with an added f projector that was set by agreement with VASP."], "caution": "Some of these results are doubtful; see the notes after them.", "structure": {"cell": {"a": 4.23, "c": 9.722}, "sites": [["Er", "2a", 0, 0, 0], ["Ru", "4d", 0, 0.5, 0.25], ["Ge", "4e", 0, 0, 0.3698]], "relaxed_in": "r²SCAN", "starting_structure": "a calculated one from the Materials Project"}, "values": {"sites": {"Er": {"Vzz_1e21_V_per_m2": null}, "Ru": {"Vzz_1e21_V_per_m2": 4.49, "asymmetry": 0.0, "isotope": "101Ru", "quadrupole_coupling_size_MHz": 50.0, "highest_NQR_line_MHz": 15.0}, "Ge": {"Vzz_1e21_V_per_m2": 6.34, "asymmetry": 0.0, "Vzz_axis": "along c (towards a neighbouring Ge)", "isotope": "73Ge", "quadrupole_coupling_size_MHz": 30.0, "highest_NQR_line_MHz": 5.01}}}, "ground_state": {"method": "r²SCAN", "program": "our DFT code", "energy_above_hull_meV_per_atom": 0, "magnetic_order_without_4f_moments": "none"}, "notes_on_the_results": {"notes": ["In 10²¹ V/m², Vzz comes out as −19.7 (asymmetry 0.00) at Er. That isn't given as a value, since the 4f electrons are frozen as a round shell, which leaves out their own gradient.", "By Löwdin's projections, Ge's p orbital along the axis of Vzz holds 0.91 electrons, and the two across it 1.01 each on average. These counts move charge from anions to cations, so they compare only between sites with like neighbours, and to about 0.03 electron. In our tests an imbalance of under 0.2 electron followed the gradient poorly.", "At Ru, a coarser mesh of k-points may change the gradient by up to a quarter, or by 0.04 × 10²¹ V/m² where it is small."]}, "run_times": {"this_property": ["Our DFT code, r²SCAN single point with electric field gradients, 2 runs (5 atoms): 14 s (2,025 k-points) and 22 s (4,800 k-points) on 4 vCPUs (AMD EPYC).", "Our DFT code, r²SCAN single point (5 atoms, 1,125 k-points): 10 s on 4 vCPUs (AMD EPYC).", "Together these used 3.1 vCPU-minutes."]}}